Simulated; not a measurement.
{"formula": "La2CoCuGe4", "space_group": "Amm2", "property": "relaxed structure and formation energy", "method": {"name": "r²SCAN", "program": "dft", "known_error": "On magnetic metals in our tests, it missed measured formation enthalpies by 0.08 eV per atom and volumes by 2% on average. Its competing phases and elements may have used one too. Put on one zero, their energies agreed within 0.13 meV per atom in nine of ten, but about one magnetic run in fifty ended in another state."}, "notes": ["A learned potential took the relaxation's first steps, and DFT finished it. No distortion of lower symmetry was looked for, except any that an order of spins or orbitals brings, so the crystal may be unstable against one.", "The hull is built from a list of measured and predicted phases of these elements, in the same method. Most of those were relaxed by a learned potential and then loosely by DFT, which in a few left the potential's cell as it was.", "In our tests the cohesive energies of 22 transition metals missed by 0.4 eV per atom on average, and a compound carries its elements' errors in proportion.", "The states at the Fermi level are averaged over about 0.1 eV.", "A label such as La1 counts that element's sites, in the structure's order.", "The formation energy is relative to double hcp La, ferromagnetic fcc Co (lower in r²SCAN than its usual form), fcc Cu and diamond Ge.", "Our list of phases has no other structure of this formula, so none was compared.", "r²SCAN puts the magnetic metals Cr, Fe and Co too low in energy beside many of their compounds, so one that has been made can seem unstable, most of all where that element is among its competing phases. In our tests, the formation energies of CoSb, Co₂P, Zr₂Co, HfCo₂, FeGe, FeSi and Cr₃Si lay about 0.1 to 0.2 eV per atom above measured ones, but those of Pt's alloys with Cr or Fe (CrPt₃, FePt, FePt₃ and Fe₃Pt) lay about as far below."], "caution": "Some of these results are doubtful; see the notes after them.", "structure": {"cell": {"a": 4.254, "b": 4.356, "c": 17.011}, "sites": [["La", "2a", 0, 0, 0], ["La", "2b", 0.5, 0, 0.217], ["Co", "2a", 0, 0, 0.7941], ["Cu", "2b", 0.5, 0, 0.433], ["Ge", "2a", 0, 0, 0.3576], ["Ge", "2a", 0, 0, 0.6564], ["Ge", "2b", 0.5, 0, 0.5725], ["Ge", "2b", 0.5, 0, 0.8582]], "relaxed_in": "r²SCAN", "before_relaxation": {"source": "a guess, made by putting other elements into another crystal's structure, and relaxing or resizing it with learned potentials", "space_group": "Amm2", "cell": {"a": 4.257, "b": 4.334, "c": 16.957}, "sites": [["La", "2a", 0, 0, 0], ["La", "2b", 0.5, 0, 0.2188], ["Co", "2a", 0, 0, 0.7946], ["Cu", "2b", 0.5, 0, 0.4339], ["Ge", "2a", 0, 0, 0.3585], ["Ge", "2a", 0, 0, 0.6585], ["Ge", "2b", 0.5, 0, 0.5739], ["Ge", "2b", 0.5, 0, 0.8583]]}}, "values": {"formation_energy_eV_per_atom": -0.673, "energy_above_hull_meV_per_atom": 0, "cohesive_energy_eV_per_atom": 4.67, "band_gap_eV": 0.0, "states_at_fermi_level_per_eV_per_atom": 0.42, "unenhanced_sommerfeld_coefficient_mJ_per_K2_per_mol_of_atoms": 0.98, "density_g_per_cm3": 7.28, "volume_Å3_per_atom": 19.7, "magnetic_order": "antiferromagnetic", "kind_of_order_is_decided_in_this_method": true, "net_moment_μB_per_formula_unit": 0.0, "dimensions_of_bonding": 3, "is_polar": true, "nearest_neighbours_Å": {"Co–Ge": 2.34, "Cu–Ge": 2.37, "La–Ge": 3.2}, "neighbours": {"La1": "10 Ge at 3.22 to 3.44 Å and 4 Cu at 3.25 Å", "La2": "10 Ge at 3.20 to 3.28 Å and 4 Co at 3.32 Å", "Co": "5 Ge (1 at 2.34, 2 at 2.39 and 2 at 2.43 Å) and 4 La at 3.32 Å", "Cu": "5 Ge (1 at 2.37, 2 at 2.48 and 2 at 2.52 Å) and 4 La at 3.25 Å", "Ge1 and Ge4": "2 Co at 2.39 to 2.43 Å, 2 Cu at 2.48 to 2.52 Å, 4 Ge at 3.04 Å and 4 La at 3.20 to 3.26 Å", "Ge2": "1 Co at 2.34 Å, 2 Ge at 2.56 Å and 6 La (4 at 3.21 and 2 at 3.44 Å)", "Ge3": "1 Cu at 2.37 Å, 2 Ge at 2.56 Å and 6 La at 3.28 Å"}, "shortest_distances_of_other_pairs_Å": {"Co–Cu": 3.85}, "lowest_mixture_of_other_formulas": [{"formula": "LaCoGe2", "space_group": "Cmcm", "share_of_atoms": 0.333, "formation_energy_eV_per_atom": -0.655, "structure_is_from": "the Materials Project"}, {"formula": "La2CuGe3", "space_group": "Fmmm", "share_of_atoms": 0.25, "formation_energy_eV_per_atom": -0.825, "structure_is_from": "Alexandria"}, {"formula": "LaCoGe3", "space_group": "I4mm", "share_of_atoms": 0.208, "formation_energy_eV_per_atom": -0.569, "structure_is_from": "the Materials Project"}, {"formula": "LaCu2Ge2", "space_group": "I4/mmm", "share_of_atoms": 0.208, "formation_energy_eV_per_atom": -0.601, "structure_is_from": "the Materials Project"}], "energy_above_that_mixture_meV_per_atom": -5}, "notes_on_the_results": {"notes": ["The relaxed crystal is itself among the listed phases, one built by analogy with a form of La₂NiCuGe₄.", "Only some starts reach its moments, and DFT often gives such a metal moments that the real one lacks, so this one's may not be real."]}, "run_times": {"relaxation_and_ground_state": ["The learned potential PET-OMat, first guess at the structure, which DFT may not use (8 atoms): 9 s on 4 vCPUs (AMD EPYC).", "r²SCAN single point, 11 runs (8 atoms): from 12 s (288 k-points, light settings) to 48 s (576 k-points) on 4 vCPUs (AMD EPYC), summing to 5.0 min.", "r²SCAN single point, 7 runs (16 atoms): from 14 s (144 k-points, light settings) to 1.9 min (288 k-points, spin-polarised) on 16 vCPUs (AMD EPYC), summing to 5.4 min.", "r²SCAN relaxation, 5 runs: from 14 s (8 atoms, 280 k-points, 5 steps) to 1.8 min (16 atoms, 147 k-points, spin-polarised, 5 steps) on 16 vCPUs, summing to 3.3 min.", "r²SCAN single point with band energies (16 atoms, 288 k-points, bands at 219 k-points, spin-polarised): 3.4 min on 16 vCPUs (AMD EPYC).", "Together these used 3.6 vCPU-hours."]}}